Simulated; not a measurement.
{"material": "amorphous Sc₀.₉Ta₀.₁O₁.₆ on InGaAs₂", "family": "amorphous insulators on silicon, germanium and other cubic channels", "design": {"channel": "InGaAs2", "host": "Sc", "guest": "Ta", "share": 0.1, "nitrogen": 0}, "what": "one periodic stack of amorphous Sc₀.₉Ta₀.₁O₁.₆ and InGaAs₂(001), with two interfaces", "formula": "Ga24In24Sc50Ta6As40O102", "method": "A stack is periodic, with two abrupt interfaces on InGaAs₂(001), and has no native oxide, interlayer, hydrogen or fixed charge. Both of the channel's faces end in Ga and In. The insulator has just enough extra anions to take the electrons of the faces' cut bonds. The channel is an unstrained, ordered cell of eight atoms, and not a random alloy. The insulator was melted and quenched between the faces by the learned potential PET-MAD, with every mass set to 25 u, under restraints that keep the channel whole, its back bonds free of anions, the anions apart and the film unpolarised. Then r²SCAN relaxed it for up to about eight steps at one k-point, with the channel's inner planes held, and lined up the two sides by the potentials at their atoms. The insulator's edges are medians over 6 cells of the glass alone, which PET-MAD quenched and r²SCAN relaxed. They are from PBE0 with 1/ε∞ of exact exchange, in one snapshot of PET-MAD's zero-point and 300 K vibrations. The channel's edges are HSE06's at r²SCAN's lattice, with the valence edge raised as spin–orbit coupling raises r²SCAN's. The code is our DFT code, but for the channel's lattice and spin–orbit shift and the glass's ε∞, which are VASP's.", "check_against_measurements": {"summary": "This method failed its check, against internal photoemission from one group on 12 channels and photoemission from seven groups on silicon. Between channels, a change in the insulator's conduction edge over the channel's valence edge was 0.68 eV off (root mean square), where 0.5 was allowed and predicting no change gives 0.70. A change of insulator was 0.69 eV off for electrons, against 0.64, and 0.87 for holes, against 0.92. Without silica, both were about twice as far off as predicting no change. Against internal photoemission, the conduction edges of insulators other than silica lay 0.5 eV too low on silicon, on average, and 0.5 eV too high on germanium. Barriers for holes were 0.7 eV too high on average, and Al₂O₃'s and HfO₂'s on silicon 0.9 to 2.3 eV too high. Nine of the alloy channels weren't compared, SiGe among them. The channel's gap, which the barrier for electrons subtracts, is unchecked, as are the density, the permittivity and the bonds.", "properties": {}}, "caveats": ["The potential feels no long-range field, and it sets where the ions near the interface end up, and so the interface's dipole. Melting eight pairs again in r²SCAN moved their mean barriers by up to 0.7 eV, and the standard errors leave that out.", "A stack has a gap if r²SCAN gives it over 0.3 eV at its one k-point. The others are averaged in, and the mean is unsound if they are the majority.", "By our own rule, a cell is partly crystallised if its cations' strongest Bragg peak is over half a perfect crystal's. Glassy ones have 0.15 to 0.4 of it, and some lie between.", "The hybrid's gaps of these glasses can miss those of real films by about 2 eV either way. Silica's is 9.9 eV against a measured 8.9 (Afanas'ev and Stesmans, 2000)."], "this_stack": {"electron_barrier_ev": 2.663, "hole_barrier_ev": 2.57, "r2scan_gap_at_one_k_point_ev": 1.503}, "mean_of_all_stacks": {"electron_barrier_ev": 2.668, "hole_barrier_ev": 2.565, "percent_with_a_gap": 100.0}, "partly_crystallised": false, "strongest_bragg_peak_of_the_cations": 0.172, "mean_atom_of_the_channel_faces": {"bonds_to_insulator_anions": 2.062, "bonds_to_insulator_cations": 0.125, "bonds_along_the_face": 0.0, "share_with_under_four_bonds": 0.0}, "largest_force_left_ev_angstrom": 0.048, "quench_ps": 13.8, "structure_from_learned_potential": {"lattice_angstrom": [[11.782, 0.0, 0.0], [0.0, 11.782, 0.0], [0.0, 0.0, 32.146]], "sites_fractional": [["Ga", 0.0352, 0.0066, 0.4639], ["In", 0.218, 0.254, 0.4582], ["Ga", 0.0039, 0.5196, 0.4554], ["In", 0.2368, 0.7161, 0.46], ["Ga", 0.4949, 0.0372, 0.4618], ["In", 0.7423, 0.2342, 0.4633], ["Ga", 0.533, 0.4936, 0.4565], ["In", 0.7116, 0.7363, 0.457], ["As", 0.1072, 0.3862, 0.4087], ["As", 0.375, 0.1432, 0.4127], ["As", 0.1257, 0.8694, 0.4154], ["As", 0.3956, 0.6175, 0.4155], ["As", 0.6269, 0.362, 0.4096], ["As", 0.8955, 0.1218, 0.4194], ["As", 0.5993, 0.8876, 0.4162], ["As", 0.8811, 0.6436, 0.413], ["Ga", 0.9966, 0.2503, 0.3667], ["In", 0.2535, 0.0019, 0.3678], ["Ga", 0.0023, 0.7548, 0.3667], ["In", 0.2557, 0.5028, 0.3662], ["Ga", 0.4994, 0.2503, 0.3655], ["In", 0.7517, 0.0001, 0.3699], ["Ga", 0.4981, 0.753, 0.3675], ["In", 0.7553, 0.5045, 0.3674], ["As", 0.1151, 0.125, 0.3207], ["As", 0.385, 0.375, 0.3207], ["As", 0.1151, 0.625, 0.3207], ["As", 0.385, 0.875, 0.3207], ["As", 0.6151, 0.125, 0.3207], ["As", 0.885, 0.375, 0.3207], ["As", 0.6151, 0.625, 0.3207], ["As", 0.885, 0.875, 0.3207], ["Ga", 0.0, 0.0, 0.2749], ["In", 0.25, 0.25, 0.2749], ["Ga", 0.0, 0.5, 0.2749], ["In", 0.25, 0.75, 0.2749], ["Ga", 0.5, 0.0, 0.2749], ["In", 0.75, 0.25, 0.2749], ["Ga", 0.5, 0.5, 0.2749], ["In", 0.75, 0.75, 0.2749], ["As", 0.1151, 0.375, 0.2291], ["As", 0.385, 0.125, 0.2291], ["As", 0.1151, 0.875, 0.2291], ["As", 0.385, 0.625, 0.2291], ["As", 0.6151, 0.375, 0.2291], ["As", 0.885, 0.125, 0.2291], ["As", 0.6151, 0.875, 0.2291], ["As", 0.885, 0.625, 0.2291], ["Ga", 0.0, 0.25, 0.1832], ["In", 0.25, 0.0, 0.1832], ["Ga", 0.0, 0.75, 0.1832], ["In", 0.25, 0.5, 0.1832], ["Ga", 0.5, 0.25, 0.1832], ["In", 0.75, 0.0, 0.1832], ["Ga", 0.5, 0.75, 0.1832], ["In", 0.75, 0.5, 0.1832], ["As", 0.1151, 0.125, 0.1374], ["As", 0.385, 0.375, 0.1374], ["As", 0.1151, 0.625, 0.1374], ["As", 0.385, 0.875, 0.1374], ["As", 0.6151, 0.125, 0.1374], ["As", 0.885, 0.375, 0.1374], ["As", 0.6151, 0.625, 0.1374], ["As", 0.885, 0.875, 0.1374], ["Ga", 0.9949, 0.0034, 0.0908], ["In", 0.2479, 0.2513, 0.0957], ["Ga", 0.9963, 0.5054, 0.0916], ["In", 0.2477, 0.7518, 0.0909], ["Ga", 0.5028, 0.9973, 0.0918], ["In", 0.7534, 0.2473, 0.0875], ["Ga", 0.5131, 0.4899, 0.0928], ["In", 0.7527, 0.7481, 0.0876], ["As", 0.1212, 0.3807, 0.0511], ["As", 0.373, 0.1198, 0.0522], ["As", 0.1017, 0.8742, 0.0444], ["As", 0.4062, 0.626, 0.0525], ["As", 0.6164, 0.3678, 0.0382], ["As", 0.8842, 0.1202, 0.0377], ["As", 0.6207, 0.8866, 0.0417], ["As", 0.8817, 0.6121, 0.0388], ["Ga", 0.0276, 0.2456, 0.0041], ["In", 0.2248, 0.0218, 0.0041], ["Ga", 0.9672, 0.7708, 0.9967], ["In", 0.2923, 0.4784, 0.0132], ["Ga", 0.4698, 0.2411, 0.0024], ["In", 0.753, 0.9886, 0.9835], ["Ga", 0.5262, 0.7288, 0.0027], ["In", 0.7315, 0.5036, 0.9848], ["O", 0.1513, 0.1001, 0.4847], ["O", 0.3276, 0.3511, 0.6158], ["O", 0.8141, 0.3799, 0.7222], ["O", 0.4874, 0.037, 0.8911], ["Ta", 0.8919, 0.9333, 0.7324], ["Sc", 0.9967, 0.3572, 0.5375], ["O", 0.4628, 0.5926, 0.6148], ["O", 0.6738, 0.6679, 0.8013], ["O", 0.3087, 0.9641, 0.7187], ["O", 0.1276, 0.167, 0.8674], ["O", 0.8529, 0.8709, 0.5865], ["O", 0.7719, 0.5558, 0.6412], ["Ta", 0.2859, 0.7979, 0.8467], ["Sc", 0.2082, 0.5146, 0.8575], ["O", 0.3737, 0.3523, 0.9788], ["Ta", 0.5702, 0.1481, 0.803], ["Sc", 0.2413, 0.2095, 0.6338], ["O", 0.8295, 0.6054, 0.7371], ["O", 0.1728, 0.0703, 0.6619], ["O", 0.925, 0.3545, 0.8689], ["O", 0.1534, 0.3561, 0.5075], ["O", 0.0455, 0.0005, 0.5985], ["Sc", 0.0451, 0.2806, 0.8344], ["O", 0.0632, 0.8377, 0.8384], ["Sc", 0.3322, 0.1241, 0.7412], ["O", 0.0645, 0.4856, 0.572], ["O", 0.2891, 0.9386, 0.9531], ["O", 0.0278, 0.3394, 0.9577], ["O", 0.3769, 0.1021, 0.6082], ["Sc", 0.4607, 0.5887, 0.7282], ["O", 0.4504, 0.2278, 0.8295], ["O", 0.5554, 0.9914, 0.8098], ["O", 0.9973, 0.4914, 0.6648], ["O", 0.8453, 0.6305, 0.556], ["O", 0.7798, 0.8634, 0.6943], ["Sc", 0.4683, 0.5829, 0.5485], ["Sc", 0.76, 0.49, 0.5254], ["O", 0.3026, 0.5206, 0.5685], ["O", 0.8527, 0.4105, 0.5724], ["O", 0.3893, 0.8603, 0.6088], ["O", 0.2606, 0.0996, 0.7974], ["O", 0.828, 0.0887, 0.6136], ["Sc", 0.7827, 0.2569, 0.5846], ["Sc", 0.1404, 0.9834, 0.81], ["Sc", 0.4605, 0.9467, 0.9443], ["O", 0.4214, 0.7774, 0.965], ["O", 0.5982, 0.0392, 0.6457], ["Sc", 0.5836, 0.1755, 0.9167], ["Sc", 0.0361, 0.74, 0.889], ["O", 0.4049, 0.711, 0.6876], ["O", 0.0477, 0.9842, 0.7543], ["O", 0.2432, 0.8501, 0.7908], ["O", 0.2274, 0.7308, 0.8972], ["Ta", 0.5104, 0.1637, 0.6343], ["O", 0.9253, 0.1758, 0.6985], ["O", 0.7929, 0.4536, 0.8128], ["O", 0.9124, 0.4398, 0.4914], ["O", 0.3704, 0.4594, 0.8577], ["O", 0.2592, 0.9523, 0.8617], ["Sc", 0.9208, 0.5465, 0.6057], ["Sc", 0.8329, 0.2085, 0.7485], ["O", 0.8001, 0.5457, 0.927], ["O", 0.4976, 0.1632, 0.7495], ["Sc", 0.6549, 0.9756, 0.8768], ["O", 0.0721, 0.2679, 0.647], ["Ta", 0.9615, 0.3419, 0.6809], ["O", 0.0508, 0.7329, 0.5709], ["O", 0.0336, 0.3609, 0.7357], ["O", 0.4406, 0.7842, 0.8506], ["Sc", 0.9964, 0.1034, 0.6473], ["Sc", 0.4688, 0.3191, 0.7134], ["O", 0.3159, 0.3051, 0.751], ["Sc", 0.1414, 0.9352, 0.7014], ["O", 0.0621, 0.7594, 0.9512], ["O", 0.911, 0.8102, 0.7683], ["O", 0.3248, 0.2134, 0.9077], ["O", 0.6913, 0.2435, 0.7828], ["O", 0.2083, 0.6581, 0.8238], ["O", 0.8386, 0.8305, 0.9698], ["O", 0.4669, 0.7406, 0.7641], ["O", 0.7975, 0.0398, 0.7545], ["O", 0.161, 0.8355, 0.6482], ["O", 0.4019, 0.4624, 0.6854], ["O", 0.4098, 0.9834, 0.5052], ["Sc", 0.6885, 0.7126, 0.5692], ["O", 0.1006, 0.6158, 0.4865], ["Sc", 0.7405, 0.7346, 0.9301], ["Sc", 0.2689, 0.0888, 0.5318], ["Sc", 0.1913, 0.4333, 0.7531], ["O", 0.7482, 0.793, 0.5158], ["O", 0.9143, 0.221, 0.8025], ["Sc", 0.0865, 0.6473, 0.6848], ["O", 0.9441, 0.7058, 0.6557], ["O", 0.7228, 0.0715, 0.928], ["O", 0.7045, 0.3197, 0.5201], ["O", 0.2113, 0.5886, 0.9719], ["O", 0.5353, 0.4325, 0.763], ["Sc", 0.249, 0.76, 0.9566], ["Sc", 0.7749, 0.6804, 0.6828], ["O", 0.203, 0.409, 0.9116], ["O", 0.5114, 0.1139, 0.9703], ["O", 0.2085, 0.5781, 0.6499], ["O", 0.6248, 0.8625, 0.9241], ["Sc", 0.9117, 0.7829, 0.5342], ["O", 0.5917, 0.146, 0.4847], ["Sc", 0.3312, 0.8045, 0.7347], ["O", 0.475, 0.4392, 0.5074], ["Sc", 0.6899, 0.5279, 0.767], ["O", 0.8626, 0.7143, 0.8806], ["O", 0.9551, 0.6149, 0.8137], ["Sc", 0.0884, 0.4946, 0.9453], ["O", 0.8282, 0.3233, 0.6438], ["O", 0.5519, 0.3344, 0.9197], ["Sc", 0.3307, 0.11, 0.8588], ["O", 0.1328, 0.1508, 0.9768], ["O", 0.3863, 0.1981, 0.6784], ["Sc", 0.7871, 0.2898, 0.8358], ["Sc", 0.5355, 0.2709, 0.5245], ["Sc", 0.9216, 0.0336, 0.5611], ["O", 0.6323, 0.5524, 0.5603], ["O", 0.5829, 0.2266, 0.5853], ["Sc", 0.8236, 0.743, 0.8176], ["Sc", 0.708, 0.425, 0.6723], ["Sc", 0.3912, 0.3683, 0.9129], ["O", 0.151, 0.4052, 0.8139], ["O", 0.585, 0.2946, 0.6674], ["Sc", 0.3848, 0.8492, 0.5439], ["O", 0.195, 0.2034, 0.5736], ["O", 0.303, 0.7108, 0.5208], ["O", 0.6695, 0.1616, 0.8559], ["O", 0.9605, 0.9396, 0.5082], ["O", 0.3294, 0.5261, 0.7662], ["Sc", 0.251, 0.954, 0.6168], ["O", 0.0485, 0.5652, 0.8906], ["O", 0.9729, 0.9495, 0.6778], ["Sc", 0.1589, 0.2394, 0.923], ["O", 0.9122, 0.202, 0.5477], ["O", 0.6595, 0.5736, 0.4753], ["O", 0.6595, 0.7834, 0.6296], ["Sc", 0.1558, 0.6137, 0.5479], ["O", 0.2406, 0.9402, 0.5566], ["Sc", 0.0863, 0.7227, 0.7847], ["Sc", 0.0099, 0.8346, 0.6201], ["Sc", 0.565, 0.8041, 0.8084], ["Ta", 0.3376, 0.5054, 0.6329], ["Sc", 0.9346, 0.501, 0.7638], ["Sc", 0.7422, 0.9388, 0.6372], ["Sc", 0.8853, 0.5261, 0.8699], ["Sc", 0.4878, 0.7532, 0.6352], ["O", 0.3655, 0.2342, 0.519], ["O", 0.6413, 0.656, 0.9749], ["O", 0.717, 0.8621, 0.8382], ["O", 0.1538, 0.77, 0.7254], ["O", 0.0829, 0.5751, 0.7443], ["O", 0.6285, 0.5693, 0.7068], ["Sc", 0.2698, 0.3473, 0.5515], ["O", 0.5222, 0.7459, 0.5549], ["Sc", 0.4028, 0.3988, 0.8003]]}, "structure_after_r2scan": {"lattice_angstrom": [[11.782, 0.0, 0.0], [0.0, 11.782, 0.0], [0.0, 0.0, 32.146]], "sites_fractional": [["Ga", 0.0332, 0.0075, 0.4644], ["In", 0.219, 0.2539, 0.459], ["Ga", 0.0032, 0.5186, 0.4555], ["In", 0.234, 0.7155, 0.4603], ["Ga", 0.4924, 0.0378, 0.4622], ["In", 0.7392, 0.2354, 0.4631], ["Ga", 0.5313, 0.4951, 0.4559], ["In", 0.7111, 0.737, 0.4567], ["As", 0.107, 0.3848, 0.4089], ["As", 0.3744, 0.1439, 0.4126], ["As", 0.1232, 0.869, 0.4157], ["As", 0.3943, 0.6201, 0.4153], ["As", 0.6247, 0.362, 0.4092], ["As", 0.8944, 0.1241, 0.4196], ["As", 0.597, 0.8875, 0.416], ["As", 0.8813, 0.6444, 0.4131], ["Ga", 0.9966, 0.2503, 0.3669], ["In", 0.2529, 0.0011, 0.3685], ["Ga", 0.0023, 0.7545, 0.3667], ["In", 0.255, 0.5023, 0.3667], ["Ga", 0.4986, 0.2494, 0.3653], ["In", 0.7515, 0.0004, 0.3706], ["Ga", 0.4981, 0.7532, 0.3674], ["In", 0.7553, 0.5043, 0.3681], ["As", 0.1151, 0.125, 0.3207], ["As", 0.385, 0.375, 0.3207], ["As", 0.1151, 0.625, 0.3207], ["As", 0.385, 0.875, 0.3207], ["As", 0.6151, 0.125, 0.3207], ["As", 0.885, 0.375, 0.3207], ["As", 0.6151, 0.625, 0.3207], ["As", 0.885, 0.875, 0.3207], ["Ga", 0.0, 0.0, 0.2749], ["In", 0.25, 0.25, 0.2749], ["Ga", 0.0, 0.5, 0.2749], ["In", 0.25, 0.75, 0.2749], ["Ga", 0.5, 0.0, 0.2749], ["In", 0.75, 0.25, 0.2749], ["Ga", 0.5, 0.5, 0.2749], ["In", 0.75, 0.75, 0.2749], ["As", 0.1151, 0.375, 0.2291], ["As", 0.385, 0.125, 0.2291], ["As", 0.1151, 0.875, 0.2291], ["As", 0.385, 0.625, 0.2291], ["As", 0.6151, 0.375, 0.2291], ["As", 0.885, 0.125, 0.2291], ["As", 0.6151, 0.875, 0.2291], ["As", 0.885, 0.625, 0.2291], ["Ga", 0.0, 0.25, 0.1832], ["In", 0.25, 0.0, 0.1832], ["Ga", 0.0, 0.75, 0.1832], ["In", 0.25, 0.5, 0.1832], ["Ga", 0.5, 0.25, 0.1832], ["In", 0.75, 0.0, 0.1832], ["Ga", 0.5, 0.75, 0.1832], ["In", 0.75, 0.5, 0.1832], ["As", 0.1151, 0.125, 0.1374], ["As", 0.385, 0.375, 0.1374], ["As", 0.1151, 0.625, 0.1374], ["As", 0.385, 0.875, 0.1374], ["As", 0.6151, 0.125, 0.1374], ["As", 0.885, 0.375, 0.1374], ["As", 0.6151, 0.625, 0.1374], ["As", 0.885, 0.875, 0.1374], ["Ga", 0.9955, 0.0029, 0.0909], ["In", 0.2472, 0.2516, 0.0948], ["Ga", 0.9988, 0.5021, 0.091], ["In", 0.2496, 0.7493, 0.0911], ["Ga", 0.5032, 0.9967, 0.0913], ["In", 0.7528, 0.2467, 0.0871], ["Ga", 0.5125, 0.4889, 0.092], ["In", 0.7525, 0.7479, 0.0875], ["As", 0.1184, 0.3755, 0.0481], ["As", 0.3724, 0.1176, 0.0516], ["As", 0.1038, 0.8721, 0.0456], ["As", 0.4009, 0.62, 0.0508], ["As", 0.6141, 0.3652, 0.037], ["As", 0.8833, 0.1151, 0.038], ["As", 0.6174, 0.8824, 0.0407], ["As", 0.8858, 0.6137, 0.0394], ["Ga", 0.0274, 0.2332, 0.0018], ["In", 0.2273, 0.0149, 0.0034], ["Ga", 0.9721, 0.772, 0.9965], ["In", 0.2892, 0.4721, 0.0094], ["Ga", 0.4658, 0.2363, 0.0005], ["In", 0.7549, 0.9834, 0.9841], ["Ga", 0.5247, 0.7206, 0.0018], ["In", 0.7385, 0.5036, 0.9871], ["O", 0.1509, 0.0992, 0.484], ["O", 0.3201, 0.353, 0.6159], ["O", 0.8091, 0.3843, 0.721], ["O", 0.4964, 0.0298, 0.8921], ["Ta", 0.8874, 0.9397, 0.7338], ["Sc", 0.9901, 0.3566, 0.5363], ["O", 0.4595, 0.5912, 0.6146], ["O", 0.6678, 0.6671, 0.8002], ["O", 0.3045, 0.9666, 0.7178], ["O", 0.0964, 0.146, 0.8617], ["O", 0.8471, 0.8717, 0.5862], ["O", 0.7678, 0.5603, 0.6398], ["Ta", 0.2819, 0.7953, 0.8451], ["Sc", 0.2, 0.5128, 0.8561], ["O", 0.3685, 0.3432, 0.975], ["Ta", 0.5724, 0.1474, 0.8015], ["Sc", 0.2359, 0.2102, 0.6338], ["O", 0.826, 0.6082, 0.7372], ["O", 0.1667, 0.0712, 0.6617], ["O", 0.9215, 0.3557, 0.8681], ["O", 0.1464, 0.3546, 0.507], ["O", 0.0385, 0.0014, 0.5984], ["Sc", 0.0383, 0.2816, 0.8325], ["O", 0.0627, 0.8398, 0.8395], ["Sc", 0.332, 0.1236, 0.7422], ["O", 0.0597, 0.4861, 0.5705], ["O", 0.2959, 0.9292, 0.9541], ["O", 0.0186, 0.3198, 0.9543], ["O", 0.3717, 0.1038, 0.6073], ["Sc", 0.4571, 0.5906, 0.7278], ["O", 0.456, 0.2271, 0.8281], ["O", 0.5401, 0.9928, 0.8098], ["O", 0.9925, 0.494, 0.6631], ["O", 0.8408, 0.6311, 0.5546], ["O", 0.7754, 0.8679, 0.6951], ["Sc", 0.4639, 0.5845, 0.5483], ["Sc", 0.7555, 0.4919, 0.5242], ["O", 0.2989, 0.5208, 0.5676], ["O", 0.8481, 0.4116, 0.5711], ["O", 0.383, 0.8599, 0.6091], ["O", 0.2676, 0.0925, 0.7987], ["O", 0.8226, 0.0902, 0.6133], ["Sc", 0.777, 0.2583, 0.5841], ["Sc", 0.1334, 0.9943, 0.8162], ["Sc", 0.466, 0.936, 0.9448], ["O", 0.4245, 0.7644, 0.9619], ["O", 0.5928, 0.0419, 0.6449], ["Sc", 0.5912, 0.1697, 0.917], ["Sc", 0.0348, 0.74, 0.8896], ["O", 0.3981, 0.711, 0.6867], ["O", 0.0423, 0.9895, 0.7562], ["O", 0.2384, 0.8518, 0.7908], ["O", 0.2236, 0.7267, 0.8956], ["Ta", 0.5047, 0.1659, 0.6334], ["O", 0.9186, 0.1792, 0.6976], ["O", 0.7894, 0.4582, 0.8132], ["O", 0.9076, 0.4392, 0.49], ["O", 0.3606, 0.4535, 0.8568], ["O", 0.259, 0.9491, 0.8631], ["Sc", 0.9165, 0.547, 0.6042], ["Sc", 0.8243, 0.2145, 0.7468], ["O", 0.8041, 0.5441, 0.9282], ["O", 0.4984, 0.1638, 0.7481], ["Sc", 0.6623, 0.9718, 0.8769], ["O", 0.0663, 0.269, 0.646], ["Ta", 0.9571, 0.3451, 0.6797], ["O", 0.0439, 0.733, 0.571], ["O", 0.031, 0.3649, 0.7336], ["O", 0.4366, 0.7805, 0.8494], ["Sc", 0.991, 0.1044, 0.6472], ["Sc", 0.4634, 0.3205, 0.7125], ["O", 0.3127, 0.3046, 0.7516], ["Sc", 0.135, 0.9396, 0.7027], ["O", 0.067, 0.7666, 0.9511], ["O", 0.9062, 0.814, 0.7683], ["O", 0.3116, 0.1955, 0.9011], ["O", 0.6871, 0.2529, 0.7827], ["O", 0.2027, 0.6569, 0.8223], ["O", 0.8419, 0.8273, 0.97], ["O", 0.4636, 0.7431, 0.7624], ["O", 0.7893, 0.0452, 0.7552], ["O", 0.153, 0.8368, 0.6488], ["O", 0.3915, 0.4638, 0.6856], ["O", 0.4072, 0.9852, 0.5057], ["Sc", 0.6853, 0.7142, 0.5695], ["O", 0.0997, 0.6149, 0.4865], ["Sc", 0.744, 0.7289, 0.9313], ["Sc", 0.2662, 0.0893, 0.5322], ["Sc", 0.1882, 0.4367, 0.7519], ["O", 0.7434, 0.7946, 0.5155], ["O", 0.9081, 0.232, 0.7996], ["Sc", 0.0829, 0.6525, 0.6838], ["O", 0.9382, 0.7097, 0.6563], ["O", 0.7302, 0.0657, 0.9284], ["O", 0.6992, 0.3216, 0.5192], ["O", 0.2078, 0.5743, 0.9657], ["O", 0.5312, 0.4343, 0.7615], ["Sc", 0.2506, 0.7504, 0.9547], ["Sc", 0.7716, 0.684, 0.6827], ["O", 0.1878, 0.3858, 0.9054], ["O", 0.5134, 0.1103, 0.9693], ["O", 0.2023, 0.5837, 0.647], ["O", 0.6303, 0.8572, 0.9238], ["Sc", 0.9074, 0.7843, 0.5339], ["O", 0.5894, 0.1467, 0.4844], ["Sc", 0.3258, 0.8073, 0.7343], ["O", 0.4735, 0.4414, 0.5064], ["Sc", 0.6865, 0.526, 0.7661], ["O", 0.8589, 0.7136, 0.8801], ["O", 0.9534, 0.6173, 0.8134], ["Sc", 0.0838, 0.473, 0.942], ["O", 0.8225, 0.3265, 0.6428], ["O", 0.5425, 0.3237, 0.9146], ["Sc", 0.3558, 0.0898, 0.8562], ["O", 0.1308, 0.1371, 0.9743], ["O", 0.3815, 0.1987, 0.6781], ["Sc", 0.7834, 0.2937, 0.8353], ["Sc", 0.5302, 0.2729, 0.5235], ["Sc", 0.9144, 0.0344, 0.561], ["O", 0.6281, 0.5549, 0.5591], ["O", 0.5772, 0.2286, 0.5843], ["Sc", 0.8179, 0.7403, 0.8162], ["Sc", 0.7028, 0.4294, 0.6708], ["Sc", 0.3804, 0.3515, 0.9089], ["O", 0.1408, 0.4086, 0.8115], ["O", 0.5782, 0.2989, 0.666], ["Sc", 0.3809, 0.8506, 0.5445], ["O", 0.1905, 0.2034, 0.5735], ["O", 0.3005, 0.7114, 0.5208], ["O", 0.6728, 0.1543, 0.8545], ["O", 0.9567, 0.9405, 0.508], ["O", 0.3268, 0.5266, 0.7662], ["Sc", 0.2448, 0.9534, 0.6173], ["O", 0.046, 0.5632, 0.8907], ["O", 0.9675, 0.9527, 0.6789], ["Sc", 0.146, 0.2147, 0.9174], ["O", 0.9042, 0.2021, 0.5465], ["O", 0.6593, 0.5738, 0.4735], ["O", 0.6558, 0.7853, 0.6302], ["Sc", 0.1522, 0.6152, 0.5485], ["O", 0.2359, 0.9409, 0.5568], ["Sc", 0.0831, 0.7285, 0.7841], ["Sc", 0.0031, 0.8365, 0.6201], ["Sc", 0.5601, 0.8037, 0.8072], ["Ta", 0.3317, 0.5078, 0.6324], ["Sc", 0.933, 0.5046, 0.7635], ["Sc", 0.7366, 0.9406, 0.6378], ["Sc", 0.8828, 0.5278, 0.8694], ["Sc", 0.4837, 0.7533, 0.6348], ["O", 0.3587, 0.2381, 0.5173], ["O", 0.6433, 0.6506, 0.9756], ["O", 0.714, 0.864, 0.8347], ["O", 0.1496, 0.7739, 0.7251], ["O", 0.0801, 0.579, 0.7431], ["O", 0.6251, 0.5708, 0.7057], ["Sc", 0.2615, 0.3486, 0.5516], ["O", 0.5178, 0.7472, 0.5563], ["Sc", 0.3998, 0.3983, 0.7994]]}, "definitions": "The barrier for holes is the channel's valence edge less the insulator's, and that for electrons is the insulator's conduction edge less the channel's. By our own rule, the glass's valence edge passes over one filled level for every 20 anions, which in oxides usually puts it 0.2 to 0.7 eV under the highest, and with nitrogen can put it further. Its conduction edge passes over up to as many empty levels that are spread over fewer than ten atoms.", "run_times": ["r²SCAN and HSE06 on the channel's crystal in our DFT code (8 atoms): 279 s on 16 vCPUs (AMD EPYC).", "melt, quench and vibrations of the glass with PET-MAD, 6 runs (104 atoms): 927 to 2,133 s each on 4 vCPUs (AMD EPYC, Intel Xeon).", "r²SCAN relaxation of the glass in our DFT code, 6 runs (104 atoms): 109 to 692 s each on 16 vCPUs (AMD EPYC, Intel Xeon).", "levels of the glass in our DFT code, once with HSE06 and twice with dielectric-dependent PBE0, 6 runs (104 atoms): 247 to 506 s each on 16 vCPUs (AMD EPYC, Intel Xeon).", "melt and quench of the insulator on the channel with PET-MAD, 10 runs (246 atoms): 811 to 1,333 s each on 16 vCPUs (AMD EPYC, Intel Xeon).", "r²SCAN relaxation of the stack in our DFT code, 10 runs (246 atoms): 301 to 502 s each on 16 vCPUs (AMD EPYC)."]}